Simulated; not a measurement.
{"formula": "KAgZrTeSe2", "space_group": "P2_1/m", "property": "orbital make-up of the electronic states", "method": {"name": "r²SCAN+rVV10, with Löwdin's projections of the states", "program": "our DFT code", "known_error": "In our tests on 61 crystals, our DFT code and VASP agreed within 0.05 eV on a centre and 1 point on a share nine times in ten, but another choice of orbitals often changes a share by 10 to 60% of itself, and typically moves a centre by 0.1 eV, or by 0.3 for an early metal's d and 0.7 for a metal's p."}, "notes": ["Our DFT code projects the states on free atoms' orbitals, made orthogonal by Löwdin's method, and our own script averages over energy, so counts and shares are approximate.", "A shell's centre is the mean energy of the middle 80% of its filled states, over all its element's atoms, and its marks are the means around their 10% and 90% points. Its count includes its share of the bonds, so a formally empty shell has one too.", "Densities of states are of both spins, and are converged to about 5%, except beside narrow peaks and in dips. Those at the Fermi level are averaged over about 0.1 eV, so beside a steep edge they take in its tail.", "The empty d shell of K isn't projected on, though those of Ca, Sr and Ba are. So the other atoms' figures take in part of that weight, and can read up to about a fifth higher than they would beside one of those three.", "The rest of the states lies in shells that aren't named, such as most elements' outer s, or in no orbital, as between the atoms. Most metals' empty p shells aren't projected on, so their neighbours' counts and shares take in part of that weight.", "These states are calculated without spin–orbit coupling, which would split Se 4p and Te 5p.", "The remaining notes are on the crystal's structure and ground state.", "r²SCAN+rVV10 puts Cu's and Ag's filled d levels too high, so such a compound's gap is typically 0.6 to 1.1 eV too narrow, and can close."], "structure": {"cell": {"a": 8.471, "b": 4.028, "c": 9.95, "beta": 108.35}, "sites": [["K", "2e", 0.2164, 0.25, 0.2422], ["Ag", "2e", 0.0762, 0.25, 0.6003], ["Zr", "2e", 0.6818, 0.25, 0.1569], ["Te", "2e", 0.7183, 0.25, 0.4525], ["Se", "2e", 0.114, 0.25, 0.8719], ["Se", "2e", 0.5468, 0.25, 0.8668]], "relaxed_in": "r²SCAN+rVV10", "starting_structure": "a calculated one from the Open Quantum Materials Database"}, "values": {"filled_shells": {"K 3p": {"electrons_per_atom": 6.0, "centre_eV": -14.65, "lower_mark_eV": -14.8, "upper_mark_eV": -14.4}, "Ag 4d": {"electrons_per_atom": 9.8, "centre_eV": -4.97, "lower_mark_eV": -5.8, "upper_mark_eV": -3.2}, "Zr 4d": {"electrons_per_atom": 2.7, "centre_eV": null, "lower_mark_eV": null, "upper_mark_eV": -1.7}, "Te 5s": {"electrons_per_atom": 1.8, "centre_eV": -11.5, "lower_mark_eV": -11.8, "upper_mark_eV": -8.2}, "Te 5p": {"electrons_per_atom": 4.7, "centre_eV": -2.79, "lower_mark_eV": -5.3, "upper_mark_eV": -1.1}, "Se 4p": {"electrons_per_atom": 4.8, "centre_eV": -3.41, "lower_mark_eV": -5.1, "upper_mark_eV": -1.8}}, "states_at_the_fermi_level_per_eV_per_atom": 0.029, "mean_states_per_eV_per_atom_in_ranges_from_the_fermi_level": {"−1.5 to 0 eV": 0.18, "−0.3 to 0 eV": 0.058, "0 to 0.3 eV": 0.083, "0 to 1.5 eV": 0.53}, "shares_at_the_fermi_level_percent": {"Zr 4d": 56, "Te 5p": 25, "Se 4p": 7, "Ag 4d": 4, "the rest": 8}, "states_at_the_fermi_level_per_eV_per_atom_of_its_element": {"Ag 4d": 0.008, "Zr 4d": 0.099, "Te 5s": 0.0, "Te 5p": 0.044, "Se 4p": 0.006}}, "ground_state": {"method": "r²SCAN+rVV10", "program": "our DFT code", "energy_above_hull_meV_per_atom": 0, "magnetic_order": "none"}, "notes_on_the_results": {"notes": ["Part of Zr 4d lies far down, among the s bands, which pull its lower mark down to −9.2 eV, and can pull its centre too, which comes out at −3.72 eV, so neither is given as a value.", "Energies are from the Fermi level, and states are counted down to −12 eV, or −17 for K 3p, Zr 4d, Te 5s, Te 5p and Se 4p. A shell may have gaps between its marks, so its centre is a mean and needn't be a level. Weight in a distant band can pull a mark far out, and the centre too.", "Within 1.5 eV of the Fermi level the density of states, per eV and atom and averaged over about 0.1 eV, is highest (1.23) at the upper end of that range. Within 1.5 eV of the Fermi level it is lowest (0.024) at −0.05 eV."]}, "run_times": {"this_property": ["Our DFT code, r²SCAN+rVV10 single point with density of states (12 atoms, 180 k-points, 896-point k-mesh for the density of states): 72 s on 16 vCPUs (Intel Xeon)."]}}